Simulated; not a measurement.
{"material": "amorphous Al₇₄B₂₆ oxide", "family": "silicate glasses and oxynitrides", "design": {"base": "Al", "second": "B", "second_percent": 26, "third": null, "third_percent": 0, "fourth": null, "fourth_percent": 0, "nitrogen": 0}, "nominal_atomic_percent": {"Al": 29.6, "B": 10.4, "O": 60.0}, "method": "One cell of this glass, which learned potentials quenched from the melt and DFT then relaxed. One cell's values scatter about the glass's. Springs kept the hot anions from pairing. So fast a quench leaves more disorder than a real glass has, and the composition may really crystallise or unmix. VASP then calculated the cells in r²SCAN+rVV10 at one k-point, without spin. A cell counts as relaxed if no force is over 0.15 eV/Å. A learned potential proposes how the ions follow a strain or a field, and directions in which it slides are pinned. That can leave one cell's modulus a fifth too high. The moduli are Voigt's averages, an upper bound. Neighbours are counted within 1.32 times the cation's usual distance to its three nearest anions, and their means are over the cations. The mean bond length averages each kind of bond's median. The formation energy is from the elements' crystals and molecules, whose runs had their own cutoff and k-meshes, with no correction. The electrons' responses are plain r²SCAN's. The spectrum is of independent electrons on a finer mesh, with the empty bands raised by HSE06's shift. Tauc's line is fitted where α is 30,000 to 200,000 per cm, and no gap is given where it ends well below the cells' lowest transitions. The index is at 633 nm, from ε∞ in a finite field, with that spectrum's dispersion.", "check_against_measurements": {"summary": "Against measurements on dense films and bulk glasses of oxides and oxynitrides, this method's mean error, and its root-mean-square error in a change, were: density 1% low and 5% (45 cases); Young's modulus 18% low and 21% (29 cases); index 1% high and 3% (34 cases); dielectric constant κ 3% low and 37% (76 cases); Tauc gap 13% low and 23% (31 cases, and 1 with no value). Over amorphous materials of all sorts, they were 1% high and 2% for 50 bond lengths, and 1% high and 13% for 53 coordination numbers. No formation energy or thermal conductivity was compared.", "properties": {"density": {"bar": "met", "least_change_taken_as_resolved": "12%"}, "Young's modulus": {"bar": "missed, with an error in a change of 21% (23% among films), against a bar of 11% and 64% for predicting no change", "least_change_taken_as_resolved": "26%"}, "refractive index": {"bar": "missed, with an error in a change of 4.1% among films, against a bar of 3.5% and 19% for predicting no change", "least_change_taken_as_resolved": "7%"}, "dielectric constant κ": {"bar": "missed, with an error in a change of 37% (45% among films), against a bar of 15% and 90% for predicting no change", "least_change_taken_as_resolved": "57%"}, "Tauc gap": {"bar": "missed, with an error in a change of 23%, against a bar of 9% and 39% for predicting no change", "least_change_taken_as_resolved": "26%"}, "mean bond length": {"bar": "missed, with an error in a change of 2.7% among films, against a bar of 2% and 22% for predicting no change", "least_change_taken_as_resolved": "4%"}, "mean coordination number": {"bar": "missed, with an error in a change of 13% (15% among films), against a bar of 10% and 69% for predicting no change", "least_change_taken_as_resolved": "17%"}}}, "atoms_in_the_cell": {"Al": 30, "B": 10, "O": 60}, "density_g_per_cm3": 2.999, "youngs_modulus_gpa": 149.485, "mean_coordination": 4.3, "mean_bond_length_angstrom": 1.74, "formation_energy_ev_per_atom": -3.039, "static_dielectric_constant": 7.755, "refractive_index": 1.655, "tauc_gap_ev": 5.937, "bulk_modulus_gpa": 98.388, "shear_modulus_gpa": 59.949, "electronic_dielectric_constant": 2.701, "hse06_gap_between_levels_at_gamma_ev": 5.699, "failures": [], "structure_from_the_learned_potential": {"cubic_cell_side_angstrom": 10.14, "positions_angstrom": {"Al": [[8.384, 9.929, 7.198], [4.349, 3.132, 1.366], [2.929, 6.507, 7.322], [0.739, 3.918, 3.25], [2.994, 8.684, 4.791], [3.46, 0.455, 1.84], [9.67, 4.988, 6.159], [5.858, 9.484, 2.947], [5.839, 4.628, 3.413], [4.671, 2.34, 7.121], [3.142, 5.562, 4.297], [4.668, 4.213, 9.029], [8.807, 5.824, 3.585], [8.854, 8.53, 2.11], [9.328, 2.688, 7.618], [8.249, 7.192, 6.594], [8.38, 6.549, 9.713], [5.341, 10.111, 6.071], [6.45, 1.454, 0.542], [5.393, 7.225, 5.403], [2.155, 2.039, 9.497], [3.152, 8.879, 9.253], [6.497, 6.597, 1.471], [6.828, 4.7, 6.44], [3.68, 7.941, 2.113], [2.204, 3.836, 6.996], [0.312, 7.731, 8.108], [8.536, 1.119, 3.043], [5.592, 7.075, 8.491], [9.97, 8.722, 4.714]], "B": [[3.88, 5.61, 1.08], [6.549, 2.378, 4.848], [2.812, 1.34, 5.377], [9.141, 1.846, 0.26], [0.82, 1.11, 3.594], [0.971, 5.38, 9.298], [0.644, 0.354, 1.356], [9.67, 4.655, 0.755], [5.79, 9.953, 8.447], [0.964, 0.415, 8.291]], "O": [[8.644, 8.758, 5.882], [3.611, 4.456, 0.385], [5.517, 7.974, 2.074], [0.216, 6.54, 9.48], [1.834, 5.25, 8.269], [3.003, 7.218, 3.645], [7.258, 1.72, 3.964], [5.794, 8.879, 4.775], [6.498, 6.352, 9.766], [9.87, 0.156, 3.856], [4.286, 5.922, 8.364], [9.836, 4.817, 2.097], [0.7, 4.306, 10.123], [7.651, 9.654, 2.717], [5.336, 0.717, 1.79], [2.136, 7.855, 8.225], [3.873, 7.693, 6.161], [10.037, 6.634, 6.73], [5.581, 3.832, 7.484], [8.469, 7.694, 8.319], [2.398, 4.362, 3.289], [7.238, 5.569, 2.804], [7.999, 5.945, 5.323], [1.58, 0.542, 2.376], [0.025, 9.594, 8.028], [0.377, 1.478, 0.533], [0.506, 3.623, 6.717], [6.604, 3.761, 4.932], [3.555, 0.186, 5.564], [3.813, 9.494, 3.225], [4.982, 5.73, 4.556], [5.577, 2.953, 0.049], [5.726, 1.7, 5.725], [8.108, 7.398, 1.092], [6.599, 0.259, 9.457], [3.173, 6.711, 0.94], [3.177, 9.174, 0.832], [6.597, 9.504, 7.272], [4.891, 8.677, 8.795], [3.187, 2.485, 6.069], [5.034, 5.524, 1.843], [10.063, 9.4, 1.199], [0.822, 1.769, 8.184], [8.354, 4.259, 7.191], [10.014, 4.838, 4.463], [9.42, 7.535, 3.477], [4.812, 0.711, 7.808], [1.38, 8.688, 5.348], [1.726, 1.425, 4.607], [3.288, 3.053, 8.399], [8.746, 2.376, 9.283], [6.387, 6.674, 6.879], [3.115, 1.932, 0.86], [8.53, 4.89, 0.128], [2.713, 5.264, 6.011], [8.187, 1.627, 1.272], [5.003, 3.192, 2.933], [0.031, 2.267, 3.159], [2.197, 0.229, 8.921], [8.579, 1.404, 6.747]]}}, "structure_relaxed_by_dft": {"cubic_cell_side_angstrom": 10.13, "positions_angstrom": {"Al": [[8.378, 9.938, 7.163], [4.358, 3.108, 1.369], [2.933, 6.506, 7.318], [0.742, 3.916, 3.247], [2.995, 8.677, 4.791], [3.457, 0.456, 1.839], [9.653, 4.991, 6.15], [5.852, 9.482, 2.939], [5.833, 4.628, 3.411], [4.661, 2.334, 7.123], [3.141, 5.559, 4.296], [4.661, 4.209, 9.025], [8.809, 5.822, 3.573], [8.851, 8.528, 2.093], [9.311, 2.693, 7.596], [8.24, 7.185, 6.591], [8.371, 6.528, 9.709], [5.336, 10.1, 6.07], [6.457, 1.451, 0.544], [5.398, 7.223, 5.402], [2.126, 2.049, 9.497], [3.15, 8.883, 9.239], [6.486, 6.591, 1.475], [6.814, 4.698, 6.44], [3.667, 7.934, 2.114], [2.202, 3.837, 6.992], [0.309, 7.721, 8.106], [8.525, 1.12, 3.042], [5.592, 7.06, 8.492], [9.96, 8.711, 4.705]], "B": [[3.862, 5.595, 1.093], [6.535, 2.378, 4.843], [2.804, 1.336, 5.38], [9.129, 1.845, 0.244], [0.822, 1.106, 3.585], [0.986, 5.376, 9.296], [0.652, 0.357, 1.336], [9.67, 4.639, 0.756], [5.793, 9.938, 8.449], [0.954, 0.415, 8.272]], "O": [[8.634, 8.749, 5.867], [3.608, 4.438, 0.395], [5.504, 7.966, 2.072], [0.223, 6.534, 9.484], [1.843, 5.251, 8.259], [2.998, 7.214, 3.648], [7.244, 1.723, 3.953], [5.787, 8.874, 4.765], [6.488, 6.331, 9.768], [9.858, 0.146, 3.841], [4.283, 5.915, 8.364], [9.835, 4.821, 2.096], [0.714, 4.286, 10.112], [7.64, 9.643, 2.702], [5.331, 0.727, 1.787], [2.134, 7.851, 8.22], [3.878, 7.688, 6.162], [10.036, 6.63, 6.723], [5.568, 3.828, 7.478], [8.458, 7.661, 8.316], [2.401, 4.362, 3.287], [7.236, 5.564, 2.804], [7.997, 5.945, 5.316], [1.584, 0.536, 2.365], [0.009, 9.58, 8.012], [0.386, 1.488, 0.514], [0.503, 3.632, 6.715], [6.595, 3.765, 4.932], [3.55, 0.18, 5.574], [3.809, 9.488, 3.227], [4.98, 5.736, 4.552], [5.581, 2.943, 0.048], [5.71, 1.697, 5.722], [8.099, 7.384, 1.093], [6.608, 0.243, 9.464], [3.146, 6.693, 0.955], [3.182, 9.164, 0.827], [6.598, 9.494, 7.262], [4.889, 8.661, 8.787], [3.177, 2.484, 6.073], [5.025, 5.515, 1.852], [10.052, 9.397, 1.176], [0.807, 1.767, 8.161], [8.343, 4.266, 7.191], [10.004, 4.828, 4.458], [9.419, 7.533, 3.462], [4.812, 0.715, 7.819], [1.38, 8.682, 5.339], [1.724, 1.422, 4.602], [3.275, 3.05, 8.399], [8.723, 2.37, 9.255], [6.379, 6.661, 6.879], [3.112, 1.926, 0.855], [8.53, 4.872, 0.123], [2.722, 5.262, 6.007], [8.188, 1.629, 1.27], [4.995, 3.184, 2.948], [0.031, 2.266, 3.144], [2.183, 0.232, 8.917], [8.568, 1.419, 6.706]]}}, "run_times": ["melt and quench on the learned potential PET-MAD-S 1.6 (with VASP's single points, to correct its pressure), 6 runs (100 atoms): 2,738 to 7,703 s each on 4 vCPUs (AMD EPYC, Intel Xeon).", "r²SCAN+rVV10 relaxation in VASP, 6 runs (100 atoms): 159 to 470 s each on 16 vCPUs (AMD EPYC, Intel Xeon).", "r²SCAN response to a field in VASP, 4 runs (100 atoms): 273 to 833 s each on 16 vCPUs (AMD EPYC, Intel Xeon).", "r²SCAN+rVV10 force constants in VASP, 4 runs (100 atoms): 369 to 530 s each on 16 vCPUs (AMD EPYC, Intel Xeon).", "r²SCAN+rVV10 elastic constants in VASP, 6 runs (100 atoms): 475 to 776 s each on 16 vCPUs (AMD EPYC, Intel Xeon).", "HSE06 levels in VASP, 4 runs (100 atoms): 90 to 142 s each on 16 vCPUs (AMD EPYC, Intel Xeon).", "r²SCAN optical spectrum in VASP, 4 runs (100 atoms): 263 to 770 s each on 16 vCPUs (AMD EPYC, Intel Xeon)."]}